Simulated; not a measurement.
{"step": "Si–Si + HF → Si–F + H–Si", "site": "a vacancy of O", "place": "1.1 Å into the amorphous SiO₂ from interface 1, the upper (001) face of Si under SiO₂", "stack": "HfO₂/SiO₂ on Si(001)", "series": ["the step Si–Si + HF → Si–F + H–Si, at the O vacancy of amorphous SiO₂ in a stack of HfO₂/SiO₂ on Si(001), by its depth at interface 1, the upper (001) face of Si under SiO₂", "Si–Si + HF → Si–F + H–Si, at the vacancy that O107 leaves in a stack of HfO₂/SiO₂ on Si(001), and in stacks of the same bonding, by the channel's share of Ge"], "model": "The clean cell has 289 atoms and is 10.9 × 10.9 Å in the plane. It repeats 16 Å of Si, 6 Å of amorphous SiO₂, 10 Å of amorphous HfO₂ and 6 Å of amorphous SiO₂, with no vacuum. The cell is a periodic stack of 16 Å of Si(001), at its own r²SCAN lattice in the plane, and 10 Å of amorphous HfO₂, of about 9.5 g/cm³, with 6 Å of amorphous SiO₂ between them on each side. The channel's two faces have 24 Si–O and 4 Si–H bonds, and 2 Si–Si between their own atoms. The film has just enough oxygen to close every shell. The learned potentials NEP89 and PET-MAD melted the film and cooled it over about 160 ps, with restraints that kept the faces' chosen bonds, the layers and a small dipole, and kept it from crystallising. It was chosen from several such quenches for a clean gap and a weak field in the channel, in r²SCAN. r²SCAN made and undid 24 defects in it, to let it settle, and relaxed its atoms and its period. A real interface has many local structures, and this is only one model.", "method": "Plane-wave PAW DFT in our DFT code, with waves that fade out about a cutoff of 510 eV and end at 561, the one k-point (¼, ¼, ¼) and 0.01 eV of Gaussian smearing. A model of springs sketched routes for this step, with its possible partners and the sides from which they meet. A learned potential followed those, and proposed 2 routes. The meta-GGA r²SCAN took a single point at each one's top, and relaxed the ends of each, with all atoms free in a fixed lattice. It ran a climbing-image nudged elastic band of five inner images on 2 of them, and the one with about the lowest top is given, with a preference for the named bonds and for low ends. The screened hybrid HSE06 then relaxed that route's ends and band again. The values in the double range-separated hybrid HISS are single points on HSE06's structures. The values in r²SCAN+rVV10 and the GGA RPBE are single points on r²SCAN's structures. The periodic images of each stage's fitted dipole are removed by this study's own model of layered dielectrics. Every functional's start, top and end were solved with a search for lower electronic states. This is one step at one site of one model, and another mechanism can be lower. The energies have no vibrations, tunnelling or temperature.", "known_errors": "Against 10 measured activation energies of H₂'s reaction with dangling bonds and of the H's loss, with zero-point terms, HSE06 was 0.35 eV off on average (16% of their size). That missed our marks, but beat predicting no change between like cases. The others' mean misses were: HISS 0.36 eV (17%), r²SCAN 0.39 eV (18%). At the Si and Ge of a channel, its barriers counted from H₂ in the gas were on average 0.33 eV too low (21%), and its energies to free an H atom 0.48 eV too high (18%). Some of the measured barriers count from H₂ dissolved in the oxide, which could move that first error by 0.1 eV (6%) either way. Those are all in Si, SiGe, SiC or SiO₂, and no other material's, passivant's or step's energy was checked. In 162 cases drawn at random, a wider search from another seed found a top over 0.1 eV lower in r²SCAN for 11, by up to 1.05 eV (65% of its barrier). In 124 cases, VASP's r²SCAN barrier on the same structures differed by 0.01 eV on average (0.9%). A site alone was relaxed once from the clean stack's structure, with no search for lower forms. ", "notes": ["In HSE06 and r²SCAN an atom over 5 Å away moves by over 0.4 Å between the ends, so the energies may include a change in the stack itself.", "The two paths differ in whether O173–Hf208, Hf239–O273 and Hf239–O286 change, so some of the functionals' spread may come from that."], "conventions": "The reaction energy is the end's less the start's. Each is this route's own local minimum, with the reactants or the products side by side, and their lowest form can lie well under it. Atoms keep their numbers in the clean stack, but for added ones and the site's own H, which follow those, and z runs across the layers. Each near atom is given in one periodic image, so a bond may cross the cell's edge. An IAO charge is an atom's charge in our DFT code's intrinsic atomic orbitals.", "bonds_in_HSE06": {"broken": ["Si96–Si175", "O173–Hf208", "Hf239–O273", "Hf239–O286", "F290–H291"], "formed": ["Si96–H291", "O121–Hf239", "Si175–F290", "Hf245–O249"]}, "barrier_eV": {"HSE06": 0.92, "HISS": 0.91, "r²SCAN": 0.88, "r²SCAN+rVV10": 0.89, "RPBE": 1.11}, "reverse_barrier_eV": {"HSE06": 3.53, "HISS": 3.98, "r²SCAN": 3.42, "r²SCAN+rVV10": 3.37, "RPBE": 2.69}, "reaction_energy_eV": {"HSE06": -2.61, "HISS": -3.06, "r²SCAN": -2.53, "r²SCAN+rVV10": -2.49, "RPBE": -1.58}, "eV over the neutral site alone and HF in the gas": {"start": {"HSE06": -0.16, "HISS": -0.18, "r²SCAN": -0.32, "r²SCAN+rVV10": -0.46, "RPBE": 0.07}, "top": {"HSE06": 0.75, "HISS": 0.73, "r²SCAN": 0.57, "r²SCAN+rVV10": 0.42, "RPBE": 1.18}, "end": {"HSE06": -2.78, "HISS": -3.25, "r²SCAN": -2.85, "r²SCAN+rVV10": -2.95, "RPBE": -1.51}}, "agreement_of_the_functionals": {"spread_of_the_barrier": "0.23 eV, or 25% of HSE06's barrier", "all_give_the_reaction_energy_one_sign": true}, "paths": {"HSE06": {"distance_along_it_angstrom": [0.0, 0.96, 2.23, 3.56, 4.95, 6.59, 7.82], "uncorrected_energy_eV": [0.0, 0.17, 0.39, 0.92, -1.91, -2.55, -2.61], "lengths_angstrom": {"Si96–Si175": [2.64, 2.63, 2.74, 3.18, 3.9, 4.11, 4.13], "Si96–H291": [3.77, 3.32, 2.46, 2.02, 1.46, 1.47, 1.47], "O121–Hf239": [3.18, 3.17, 3.11, 3.07, 3.04, 2.79, 2.52], "O173–Hf208": [2.45, 2.47, 2.48, 2.48, 2.49, 2.58, 2.98], "Si175–F290": [3.42, 2.98, 2.9, 2.04, 1.58, 1.57, 1.57], "Hf239–O273": [2.45, 2.46, 2.49, 2.52, 2.54, 2.71, 3.02], "Hf239–O286": [2.81, 2.81, 2.83, 2.86, 2.87, 3.02, 3.2], "Hf245–O249": [3.01, 3.0, 2.97, 2.82, 2.61, 2.58, 2.54], "F290–H291": [0.94, 0.92, 0.93, 1.02, 1.82, 2.1, 2.19]}}, "r²SCAN": {"distance_along_it_angstrom": [0.0, 1.25, 2.3, 3.52, 4.85, 6.33, 7.71], "uncorrected_energy_eV": [0.0, 0.22, 0.38, 0.88, -1.76, -2.43, -2.53], "lengths_angstrom": {"Si96–Si175": [2.63, 2.63, 2.77, 3.14, 3.84, 4.06, 4.1], "Si96–H291": [3.76, 2.99, 2.4, 1.98, 1.46, 1.47, 1.48], "O121–Hf239": [3.2, 3.18, 3.13, 3.09, 3.08, 2.88, 2.81], "Si175–F290": [3.39, 2.94, 2.92, 2.06, 1.59, 1.57, 1.57], "Hf245–O249": [3.0, 2.99, 2.96, 2.82, 2.62, 2.58, 2.63], "F290–H291": [0.95, 0.93, 0.93, 1.05, 1.82, 2.08, 2.18]}}}, "hydrogen's_vibrations_in_r²SCAN": {"moving_atoms_with_all_others_held": ["H291"], "harmonic_modes_per_cm": {"start": [631, 795, 3382], "top": [513, 764, 1706], "end": [633, 851, 2199]}, "note": "The top's unstable mode needs atoms that are held here, so it isn't among these, and the top's zero-point term keeps a mode too many.", "zero_point_energy_to_add_eV": {"barrier": {"H": -0.113, "D": -0.08}, "reverse_barrier": {"H": -0.043, "D": -0.031}, "reaction_energy": {"H": -0.07, "D": -0.049}}}, "rates": {"about": "Estimates as (kT/h) exp(−barrier/kT), with any zero-point term above, and with no entropy or tunnelling. They are for atoms that already lie as at that end, so the supply of a reactant isn't in them. A barrier under 0.15 eV has none, nor has a path with no top between its ends, or an end that is held or that lies over a dip. The isotope ratio is from the harmonic partition functions of the modes above. An error of 0.1 eV is a factor of 18 at 125 °C, and of 6 at 400 °C.", "forward at 125 °C": {"log10_per_second": {"HSE06": 2.7, "HISS": 2.8, "r²SCAN": 3.2, "r²SCAN+rVV10": 3.1, "RPBE": 0.3}, "spread_in_decades": 2.9, "rate_over_that_with_D_for_every_moving_H": 2.5}, "forward at 400 °C": {"log10_per_second": {"HSE06": 7.1, "HISS": 7.2, "r²SCAN": 7.4, "r²SCAN+rVV10": 7.3, "RPBE": 5.7}, "spread_in_decades": 1.7, "rate_over_that_with_D_for_every_moving_H": 1.6}, "reverse at 125 °C": {"log10_per_second": {"HSE06": -31.2, "HISS": -36.9, "r²SCAN": -29.8, "r²SCAN+rVV10": -29.2, "RPBE": -20.6}, "spread_in_decades": 16.3, "rate_over_that_with_D_for_every_moving_H": 1.4}, "reverse at 400 °C": {"log10_per_second": {"HSE06": -13.0, "HISS": -16.3, "r²SCAN": -12.1, "r²SCAN+rVV10": -11.8, "RPBE": -6.7}, "spread_in_decades": 9.6, "rate_over_that_with_D_for_every_moving_H": 1.2}}, "electrons_in_HSE06": {"gap of Si, eV": 1.13, "start": {"iao_charges": {"F290": -0.52, "H291": 0.46, "Si175": 1.45, "Si96": 0.56}}, "top": {"iao_charges": {"F290": -0.44, "H291": 0.32, "Si175": 1.68, "Si96": 0.37}}, "end": {"iao_charges": {"F290": -0.55, "H291": -0.1, "Si175": 1.92, "Si96": 0.68}}}, "ends_in_HSE06": {"start": [{"atom": "F290", "bonds_angstrom": {"H291": 0.944}}, {"atom": "H291", "bonds_angstrom": {"F290": 0.944}}, {"atom": "Si175", "bonds_angstrom": {"O205": 1.628, "O129": 1.635, "O242": 1.677, "Si96": 2.635}, "bond_angles_degrees": [98.9, 105.4, 106.5, 107.0, 114.0, 123.2]}, {"atom": "Si96", "bonds_angstrom": {"O99": 1.65, "Si88": 2.415, "Si87": 2.518, "Si175": 2.635}, "bond_angles_degrees": [97.2, 98.7, 100.0, 104.8, 106.2, 144.8]}], "end": [{"atom": "F290", "bonds_angstrom": {"Si175": 1.571}}, {"atom": "H291", "bonds_angstrom": {"Si96": 1.474}}, {"atom": "Si175", "bonds_angstrom": {"F290": 1.571, "O205": 1.595, "O129": 1.598, "O242": 1.604}, "bond_angles_degrees": [101.9, 106.6, 109.3, 111.9, 112.4, 114.5]}, {"atom": "Si96", "bonds_angstrom": {"H291": 1.474, "O99": 1.65, "Si87": 2.311, "Si88": 2.338}, "bond_angles_degrees": [105.2, 105.8, 107.0, 109.6, 113.7, 115.7]}]}, "near_atoms_in_HSE06_angstrom": {"start": {"H291": [-0.41, 2.39, -0.27], "F290": [-0.4, 1.47, -0.07], "Si96": [-0.33, -1.22, -1.33], "Si175": [0.95, -1.51, 0.95], "O100": [2.51, 1.25, -0.55], "O205": [2.4, -0.76, 0.99], "O242": [0.24, -1.25, 2.44], "O99": [-1.55, -2.32, -1.12], "O129": [1.29, -3.11, 0.86], "Si87": [-1.61, 0.39, -2.79], "Si275": [3.43, 0.34, 0.43], "O201": [-2.12, 1.12, 2.9], "H104": [-3.33, 1.8, -0.39], "Si89": [2.79, 2.06, -1.95], "Si88": [1.08, -2.21, -3.03], "O289": [-1.34, 3.48, 1.94], "O262": [0.36, 2.17, 3.33], "O105": [-0.48, 4.02, -0.51], "Si138": [-1.23, 2.46, 3.18], "Si93": [-3.55, 1.35, -1.79], "Si269": [0.46, -1.01, 4.05], "H102": [3.1, -3.29, -0.88], "Si95": [-2.79, -3.23, -1.68], "Si86": [1.12, 3.19, -3.15], "Si251": [-0.86, 4.64, 0.96], "Si78": [-0.34, 1.78, -4.32], "O169": [-2.78, -3.47, 2.23], "Si217": [1.79, -4.49, 1.56], "Si94": [0.07, 4.81, -1.87], "Si79": [-2.95, -0.83, -4.38], "O221": [1.99, -4.22, 3.13], "O249": [0.56, -2.41, 4.93], "Si80": [-0.31, -3.55, -4.42], "O121": [2.23, 2.15, 5.26], "O286": [-3.33, 1.27, 5.51], "O173": [-4.59, -0.76, 4.81], "Hf208": [-4.3, 0.2, 7.05], "Hf239": [5.29, 2.92, 5.71], "Hf245": [1.69, -2.96, 7.66], "O273": [-5.03, 2.22, 7.99]}, "top, those over 0.1 Å from the start": {"H291": [0.0, 0.0, 0.0], "F290": [0.21, 0.39, 0.92], "Si96": [-0.39, -1.16, -1.6], "Si175": [1.1, -1.43, 1.19], "O205": [2.56, -0.76, 1.1], "O242": [0.37, -1.38, 2.66], "O99": [-1.58, -2.26, -1.26], "Si87": [-1.66, 0.43, -2.98], "H104": [-3.27, 1.78, -0.47], "Si88": [1.05, -2.2, -3.17], "O289": [-1.2, 3.38, 1.91], "O262": [0.4, 2.14, 3.45], "O105": [-0.53, 4.09, -0.57], "Si269": [0.51, -1.03, 4.23], "H102": [3.03, -3.21, -0.95], "Si79": [-3.01, -0.84, -4.48], "O249": [0.64, -2.42, 5.1], "Si80": [-0.34, -3.55, -4.52], "O121": [2.36, 2.18, 5.28]}, "end, those over 0.1 Å from the start": {"H291": [0.1, -0.06, -1.11], "F290": [-0.04, -1.17, 0.78], "Si96": [-0.6, -0.9, -2.1], "Si175": [1.28, -1.6, 1.51], "O205": [2.54, -0.74, 1.03], "O242": [0.92, -1.33, 3.05], "O99": [-1.63, -2.0, -1.43], "O129": [1.52, -3.13, 1.14], "Si87": [-1.9, 0.58, -3.32], "Si275": [3.46, 0.39, 0.35], "O201": [-1.79, 0.95, 2.97], "H104": [-3.25, 1.82, -0.62], "Si89": [2.7, 2.12, -2.0], "Si88": [0.95, -2.13, -3.33], "O289": [-0.99, 3.26, 1.92], "O262": [0.64, 2.07, 3.51], "O105": [-0.5, 4.1, -0.58], "Si138": [-0.96, 2.33, 3.23], "Si93": [-3.66, 1.45, -2.0], "Si269": [0.67, -1.05, 4.59], "H102": [2.87, -3.09, -0.97], "Si95": [-2.76, -3.12, -1.79], "Si86": [1.02, 3.25, -3.21], "Si251": [-0.72, 4.53, 0.96], "Si78": [-0.42, 1.95, -4.55], "O169": [-2.65, -3.48, 2.28], "Si217": [1.93, -4.6, 1.68], "Si94": [-0.02, 4.89, -1.93], "Si79": [-3.19, -0.83, -4.65], "O221": [2.08, -4.45, 3.27], "O249": [0.82, -2.49, 5.36], "Si80": [-0.42, -3.53, -4.63], "O121": [2.84, 2.2, 5.19], "O286": [-3.1, 1.06, 5.57], "O173": [-4.54, -0.84, 4.48], "Hf208": [-4.16, 0.21, 7.24], "Hf239": [5.22, 2.95, 5.51], "O273": [-4.85, 2.04, 8.27]}}, "other_routes_in_r²SCAN": ["Its top lies 0.01 eV under the given one's, and in it O169–H291 also breaks and F290–H291 doesn't change as named."], "run_times": ["r²SCAN relaxation in our DFT code (289 atoms): 156 s on 16 vCPUs (AMD EPYC).", "r²SCAN single point with a search for lower states in our DFT code, 2 runs (289 to 290 atoms): 184 to 1,517 s each on 32 vCPUs (AMD EPYC, Intel Xeon).", "sketches of the reaction's routes from a model of springs: 4 s on 2 vCPUs (AMD EPYC).", "searches for saddles and their ends with a learned potential, and not DFT (290 atoms): 51 s on one shared H100.", "r²SCAN single point in our DFT code, 2 runs (290 atoms): 89 to 171 s each on 16 vCPUs (AMD EPYC, Intel Xeon Platinum 8488C).", "r²SCAN relaxation of a reaction's end in our DFT code, 5 runs (288 to 290 atoms): 161 to 742 s each on 16 vCPUs (AMD EPYC, AMD EPYC 9755, Intel Xeon).", "r²SCAN elastic band in our DFT code, 2 runs (290 atoms): 1,217 to 2,873 s each on 32 vCPUs (AMD EPYC, Intel Xeon).", "r²SCAN single point with a search for lower states in our DFT code, 3 runs (288 to 290 atoms): 20 to 22 s each on one H100.", "HSE06 relaxation in our DFT code (289 atoms): 481 s on 32 vCPUs (AMD EPYC).", "HSE06 single point with a search for lower states in our DFT code, 5 runs (288 to 290 atoms): 74 to 79 s each on one H100.", "HSE06 relaxation of a reaction's end in our DFT code, 3 runs (288 to 290 atoms): 24 to 30 s each on one H100.", "HSE06 elastic band in our DFT code (290 atoms): 214 s on one H100.", "HISS single point with a search for lower states in our DFT code, 4 runs (288 to 290 atoms): 94 to 133 s each on one H100.", "HISS single point with a search for lower states in our DFT code (289 atoms): 100 s on one H200.", "RPBE single point with a search for lower states in our DFT code, 2 runs (289 to 290 atoms): 114 to 428 s each on 32 vCPUs (AMD EPYC, Intel Xeon).", "RPBE single point with a search for lower states in our DFT code, 3 runs (288 to 290 atoms): 13 to 14 s each on one H100.", "r²SCAN+rVV10 single point with a search for lower states in our DFT code, 3 runs (289 to 290 atoms): 104 to 285 s each on 32 vCPUs (AMD EPYC, Intel Xeon).", "r²SCAN+rVV10 single point with a search for lower states in our DFT code, 2 runs (288 to 290 atoms): 14 to 27 s each on one H100.", "r²SCAN displacements of hydrogen in our DFT code, 3 runs (290 atoms): 267 to 949 s each on 16 vCPUs (AMD EPYC)."]}